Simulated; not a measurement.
{"property": "adsorption energy", "adsorbate": "GaEt3", "adsorbate_name": "triethylgallium", "adsorbate_formula": "C6H15Ga", "surface": "bare W(110)", "series": ["Adsorption of compounds of Ga on bare W(110), changing the ligands", "Adsorption of GaEt3 on the close-packed faces of bare metals, changing the metal", "Adsorption of GaEt3 on the metals, nitrides and oxides that meet in selective deposition, changing the surface"], "definition": "The energy of the slab with one adsorbate, less those of the relaxed clean slab and the free adsorbate, so that a negative one means binding. It has no zero-point, thermal or spin–orbit term.", "method": "Plane-wave PAW DFT, with a dipole correction and Gaussian smearing of 0.2 eV, extrapolated to none. r²SCAN+rVV10 relaxed the slabs at a cutoff of 570 eV with a Γ-centred 3×3 mesh. rev-vdW-DF2 and vdW-DF2 each relaxed the lowest structure and its references again, with no search of its own (so a looser form may be lower in it) and with the slab scaled to its own lattice, at 510 eV (570 for vdW-DF2). The free adsorbate is in a box, at Γ with 0.01 eV of smearing, relaxed from a conformer that the learned potential OrbMol chose. The DFT code's cutoffs are the middle of a smooth edge, and its single points have its search for lower electronic states. The slab's runs have no spin.", "slab": "The slab was cut from the bulk crystal, with 4 atomic layers. The lowest 2 are held at the bulk's places. Its cell has 64 W, and one adsorbate on one side, which is 0.88 per nm².", "search": "The learned potential PET-MAD with D3 and another learned potential proposed poses from 240 starts and 48 further moves. DFT took a few steps in 12 trials, and went on to relax 6. The search was for the whole molecule, and didn't look for its reactions, whose products may lie much lower. Starts were put in contact, so a barrier may lie between the gas and a structure here.", "known_errors": "Against 16 measured energies of NH₃ and small organic molecules on Cu, Ag, Au and Pt, r²SCAN+rVV10 failed our check. It missed them by 0.22 eV on average (31% of their mean), always binding too strongly, and changes between like cases by 0.22 eV (42%). The other methods' errors in the energies were 11% in rev-vdW-DF2, 34% in vdW-DF2 and 55% in RPBE (4 cases). None of those adsorbates had Ga. Against the RPA on its own structures, on Cu, Ru, Mo and TiN, r²SCAN+rVV10 bound molecules more strongly by 0.42 eV on average (44%, in 38 cases), and atoms and radicals by 0.45 eV (12%, in 17). rev-vdW-DF2 did so by 21% and 13%. In 70 random cases, two searches that were at least as thorough as this one differed by over 0.05 eV in five (by up to 1.2 eV, or about 50%), and in a sixth only one of them found a minimum with the molecule whole. So a lower structure is missed in a few per cent or more. In 25 cases, 1.3 to 2 times the area moved the energy by 0.02 eV on average (1%), and 0.19 at most. On ten metallic faces two more held layers moved CO's and O's energies by 0.06 eV on average (2%), and by 0.13 at most.", "adsorption_energy_eV": {"r²SCAN+rVV10": -2.52, "rev-vdW-DF2": -2.07, "vdW-DF2": -0.96}, "agreement": "The 3 functionals agree on the sign. They span 1.56 eV, or 62% of r²SCAN+rVV10's value.", "lower_product_from_another_start": {"about": "So in r²SCAN+rVV10 the whole adsorbate is at best metastable. The barrier to this wasn't calculated and may be high, and other products may lie lower.", "binding": "It is split into C4H10Ga (bonded to the surface's W) and C2H5 (bonded to the surface's W). Within the adsorbate 1 Ga–C bond opened.", "energy_from_the_same_zero_eV": {"r²SCAN+rVV10": -3.48, "rev-vdW-DF2": -2.97, "vdW-DF2": -1.67}}, "log10_of_the_desorption_rate_per_s": {"about": "Only an estimate, which takes the binding energy for the barrier. Its prefactor of 1e16 per second is assumed, and could be off by two or three powers of ten. Each 0.1 eV of error in the energy is about another, and r²SCAN+rVV10 mostly binds too strongly, so the true rate is probably higher, and may lie outside the range. A reaction may come first.", "150 °C": {"r²SCAN+rVV10": -14, "range_over_the_functionals": [-14, 5]}, "300 °C": {"r²SCAN+rVV10": -6, "range_over_the_functionals": [-6, 8]}}, "in_r²SCAN+rVV10": {"geometry": {"about": "A bond here is a distance within 0.4 Å of the sum of two covalent radii, or 0.3 Å with H.", "binding": "Its Ga is bonded to 3 W of the surface; 3 of its H are each bonded to 1 W of the surface; 3 of its C are each bonded to 1 W of the surface.", "bonds_to_the_surface": {"adsorbate Ga (which had bonds to 3 C) to surface W": {"ang": [2.69, 2.73, 2.75], "bond_index_ICOBI": [0.28, 0.28, 0.28]}, "adsorbate H (which had bonds to 1 C) to surface W": {"ang": [2.06, 2.1, 2.16], "bond_index_ICOBI": [0.09, 0.08, 0.07]}, "adsorbate C (which had bonds to 1 C, 2 H and 1 Ga) to surface W": {"ang": [2.59, 2.63, 2.73], "bond_index_ICOBI": [0.2, 0.18, 0.14]}}, "height_of_its_lowest_Ga_over_the_outermost_W_ang": 2.2, "its_most_changed_bonds_free_and_adsorbed_ang": {"Ga–C": [[1.971, 2.03], [1.971, 2.021], [1.971, 2.007]], "C–H": [[1.097, 1.146], [1.097, 1.138], [1.097, 1.13], [1.092, 1.097]]}, "angles_free_and_adsorbed_deg": {"at its bonded Ga": [[119.9, 120.0, 120.0], [111.4, 113.8, 115.9]]}, "largest_move_in_the_slab_but_for_H_ang": {"W": 0.1}, "shortest_distance_to_its_periodic_images_ang": 5.13}, "parts_of_the_energy_eV": {"straining_the_slab": 0.24, "straining_the_adsorbate": 0.7, "between_its_periodic_images_without_the_slab": -0.01, "joining_the_two_in_those_shapes": -3.45}, "rVV10's_term_within_the_whole_eV": -0.88, "bader_charges_e": {"net_on_the_adsorbate's_atoms": -0.53, "at_its_closest_bonds_before_and_after": {"adsorbate Ga (which had bonds to 3 C)": [1.26, 0.85], "adsorbate H (which had bonds to 1 C)": [-0.02, -0.08], "adsorbate C (which had bonds to 1 C, 2 H and 1 Ga)": [-0.36, -0.42], "surface W": [-0.06, 0.17]}}, "dipole_of_the_free_adsorbate_debye": 0.01, "work_function_clean_and_covered_eV": [4.99, 4.03], "d_band_centre_of_the_clean_site_from_the_fermi_level_eV": {"W": 0.0}, "other_relaxed_structures": [{"binding": "Its Ga is bonded to 3 W of the surface; 2 of its C are each bonded to 1 W of the surface; 2 of its H are each bonded to 1 W of the surface.", "closest_bonds": ["adsorbate Ga (which had bonds to 3 C) to surface W, 2.73 Å", "adsorbate Ga (which had bonds to 3 C) to surface W, 2.73 Å"], "energy_from_the_same_zero_eV": -2.51}], "structure": {"about": "In Å, from the slab's nearest atom, with z along the outward normal.", "cell_ang": [[10.951, 0.0, 0.0], [-3.65, 10.325, 0.0], [0.0, 0.0, 28.0]], "adsorbate": ["Ga -1.37 0.95 2.11", "C -2.50 3.34 3.40", "C -1.24 2.87 2.69", "H -2.45 4.40 3.66", "H -3.39 3.21 2.77", "H -2.67 2.78 4.32", "H -0.35 2.93 3.33", "H -0.98 3.65 1.91", "C -2.86 -1.30 3.39", "C -3.07 -0.01 2.61", "H -2.38 -1.11 4.35", "H -3.81 -1.81 3.59", "H -2.23 -2.01 2.84", "H -3.84 -0.24 1.81", "H -3.63 0.74 3.19", "C 1.33 0.60 3.35", "C 0.27 -0.16 2.57", "H 1.62 1.53 2.84", "H 0.96 0.87 4.34", "H 2.24 0.01 3.48", "H -0.14 -1.00 3.13", "H 0.83 -0.73 1.74"], "nearest_atoms_of_the_slab": ["W 0.00 0.00 0.00", "W -2.81 -0.02 0.00", "W -0.93 2.65 -0.01", "W -5.54 0.01 -0.12", "W 0.88 -2.58 -0.12", "W -1.86 5.21 -0.12", "W 2.73 0.03 -0.12", "W -3.71 2.62 -0.12", "W -1.87 -2.59 -0.11", "W -4.61 -2.58 -0.12", "W 1.81 2.62 -0.11", "W 0.88 5.19 -0.11", "W -4.60 5.18 -0.09", "W 3.61 -2.56 -0.10"]}}, "as_the_other_functionals_relaxed_it": {"rev-vdW-DF2": {"lattice_longer_by_percent": 0.3, "bond_from_its_Ga_to_W_ang": 2.71}, "vdW-DF2": {"lattice_longer_by_percent": 2.7, "binding": "Its Ga is bonded to 3 W of the surface; 1 of its H is bonded to 1 W of the surface; 1 of its C is bonded to 1 W of the surface.", "bond_from_its_Ga_to_W_ang": 2.89}}, "orbital_levels_from_the_vacuum_eV": {"about": "An empty level within 1.2 eV of the vacuum is left out.", "r²SCAN+rVV10": {"free_adsorbate": {"highest_filled": -5.84}}}, "runs_below": "They are those on the slab with its adsorbate, and any that ran out of memory. The references' had like inputs, and are left out with their warnings. The first steps were stopped after six on purpose, which the DFT code can call a failure.", "run_times": ["relaxations with a learned potential, and not DFT (86 atoms): 44 s on one shared H100.", "search for poses with the learned potential PET-MAD-S 1.6.0 and D3 (86 atoms): 1,282 s on 16 vCPUs (AMD EPYC).", "r²SCAN+rVV10 first steps from several poses in the DFT code, 4 runs (86 atoms): 546 to 2,494 s each on 8 vCPUs (AMD EPYC).", "r²SCAN+rVV10 relaxation, 5 runs (86 atoms): 215 to 1,689 s each on 8 vCPUs (AMD EPYC, Intel Xeon).", "run in the DFT code that needed more memory, 2 runs: 329 to 711 s each on 8 vCPUs (AMD EPYC).", "r²SCAN+rVV10 single point (86 atoms): 514 s on 16 vCPUs (AMD EPYC).", "r²SCAN+rVV10 single point, 4 runs (86 atoms): 464 to 565 s each on 8 vCPUs (AMD EPYC, Intel Xeon).", "rev-vdW-DF2 relaxation, 2 runs (86 atoms): 328 to 596 s each on 8 vCPUs (AMD EPYC).", "rev-vdW-DF2 single point, 2 runs (86 atoms): 99 to 102 s each on 8 vCPUs (AMD EPYC).", "vdW-DF2 relaxation, 2 runs (86 atoms): 2,281 to 2,511 s each on 8 vCPUs (AMD EPYC).", "vdW-DF2 single point, 2 runs (86 atoms): 69 to 105 s each on 16 vCPUs (AMD EPYC)."]}